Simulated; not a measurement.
{"material": "amorphous Zn₆₁Sn₂₁In₁₈ oxide", "family": "amorphous oxide semiconductors", "design": {"base": "Zn", "second": "In", "second_percent": 18, "third": "Sn", "third_percent": 21, "fourth": null, "fourth_percent": 0}, "nominal_atomic_percent": {"In": 7.83, "O": 56.52, "Sn": 9.13, "Zn": 26.52}, "method": "One cell of this glass, which learned potentials quenched from the melt and DFT then relaxed. One cell's values scatter about the glass's. Springs kept the hot anions from pairing. So fast a quench leaves more disorder than a real glass has, and the composition may really crystallise or unmix. VASP then calculated the cells in r²SCAN+rVV10 at one k-point, without spin. A cell counts as relaxed if no force is over 0.15 eV/Å. A learned potential proposes how the ions follow a strain or a field, and directions in which it slides are pinned. That can leave one cell's modulus a fifth too high. The moduli are Voigt's averages, an upper bound. Neighbours are counted within 1.32 times the cation's usual distance to its three nearest anions, and their means are over the cations. The mean bond length averages each kind of bond's median. The formation energy is from the elements' crystals and molecules, whose runs had their own cutoff and k-meshes, with no correction. The electrons' responses are plain r²SCAN's. ε∞ is from our DFT code, by perturbation theory on a 3×3×3 mesh, with the cells as VASP had relaxed them. The ions' part of κ is VASP's, with Born charges from a finite field at one k-point. The spectrum is VASP's, of independent electrons on a 3×3×3 mesh, with the empty bands raised by HSE06's shift. Tauc's line is fitted where α is 30,000 to 200,000 per cm, and no gap is given where it ends well below the cells' lowest transitions. The index is at 633 nm, from our DFT code's ε∞, with that spectrum's dispersion.", "check_against_measurements": {"summary": "Against measurements on dense films and bulk glasses of oxides and oxynitrides, this method's mean error, and its root-mean-square error in a change, were: density 1% low and 5% (45 cases); Young's modulus 18% low and 21% (29 cases); index 1% high and 3% (34 cases); dielectric constant κ 3% low and 37% (76 cases); Tauc gap 13% low and 23% (31 cases, and 1 with no value). Over amorphous materials of all sorts, they were 1% high and 2% for 50 bond lengths, and 1% high and 13% for 53 coordination numbers. No formation energy or thermal conductivity was compared. Those cases had ε∞ from VASP's finite field at one k-point, so the index and κ with our DFT code's ε∞ haven't been compared with measurements.", "properties": {"density": {"bar": "met", "least_change_taken_as_resolved": "12%"}, "Young's modulus": {"bar": "missed, with an error in a change of 21% (23% among films), against a bar of 11% and 64% for predicting no change", "least_change_taken_as_resolved": "26%"}, "refractive index": {"bar": "missed, with an error in a change of 4.1% among films, against a bar of 3.5% and 19% for predicting no change", "least_change_taken_as_resolved": "7%"}, "dielectric constant κ": {"bar": "missed, with an error in a change of 37% (45% among films), against a bar of 15% and 90% for predicting no change", "least_change_taken_as_resolved": "57%"}, "mean bond length": {"bar": "missed, with an error in a change of 2.7% among films, against a bar of 2% and 22% for predicting no change", "least_change_taken_as_resolved": "4%"}, "mean coordination number": {"bar": "missed, with an error in a change of 13% (15% among films), against a bar of 10% and 69% for predicting no change", "least_change_taken_as_resolved": "17%"}}}, "atoms_in_the_cell": {"In": 8, "O": 57, "Sn": 9, "Zn": 27}, "density_g_per_cm3": 6.272, "youngs_modulus_gpa": 115.023, "mean_coordination": 4.909, "mean_bond_length_angstrom": 2.053, "formation_energy_ev_per_atom": -1.679, "static_dielectric_constant": 14.565, "refractive_index": 2.15, "bulk_modulus_gpa": 121.721, "shear_modulus_gpa": 42.839, "electronic_dielectric_constant": 4.354, "hse06_gap_between_levels_at_gamma_ev": 2.156, "failures": [], "structure_from_the_learned_potential": {"cubic_cell_side_angstrom": 10.761, "positions_angstrom": {"In": [[9.066, 8.236, 0.239], [7.394, 5.295, 2.336], [7.236, 2.074, 4.518], [9.863, 3.028, 2.969], [4.2, 5.164, 1.039], [1.261, 4.156, 6.459], [1.376, 5.941, 9.155], [1.617, 7.803, 1.25]], "O": [[9.979, 8.059, 7.392], [10.723, 8.852, 2.074], [2.763, 6.325, 0.03], [8.446, 4.174, 8.969], [5.067, 3.662, 6.528], [3.463, 5.648, 2.948], [5.808, 1.921, 8.354], [8.1, 3.926, 3.839], [7.612, 5.421, 6.718], [3.454, 8.966, 0.194], [5.744, 4.391, 9.199], [0.072, 7.004, 10.562], [9.288, 1.367, 4.288], [8.039, 2.479, 6.446], [2.917, 1.982, 9.442], [1.034, 3.507, 2.175], [7.864, 7.212, 9.425], [10.304, 1.282, 1.806], [6.568, 6.431, 3.904], [7.999, 1.753, 10.41], [3.351, 9.446, 5.497], [3.508, 3.215, 1.076], [0.179, 1.72, 9.925], [4.546, 6.659, 5.599], [4.737, 9.952, 8.457], [9.952, 9.745, 9.87], [5.073, 0.744, 0.498], [10.736, 4.227, 4.645], [2.18, 0.628, 0.91], [8.55, 10.113, 1.455], [2.038, 10.216, 8.704], [1.753, 6.356, 5.15], [5.618, 0.913, 5.385], [5.775, 9.307, 2.859], [2.588, 3.689, 4.897], [10.752, 5.481, 7.599], [0.64, 6.211, 2.382], [8.987, 4.265, 1.291], [0.243, 2.625, 7.345], [6.744, 1.4, 2.588], [0.174, 0.025, 6.74], [5.252, 3.388, 3.801], [2.747, 4.634, 7.967], [3.061, 1.313, 6.521], [7.014, 8.571, 6.65], [5.217, 7.136, 8.566], [8.636, 9.354, 4.178], [2.956, 8.569, 2.769], [3.835, 1.108, 3.378], [6.094, 3.954, 1.238], [0.992, 10.746, 3.892], [2.485, 7.429, 8.022], [8.401, 7.152, 1.932], [0.791, 4.197, 10.252], [7.026, 9.772, 10.076], [5.6, 6.709, 0.896], [9.478, 6.882, 4.948]], "Sn": [[6.874, 3.635, 7.62], [1.65, 2.548, 0.427], [3.403, 0.058, 10.148], [1.654, 4.944, 3.57], [5.029, 2.244, 2.017], [9.524, 0.625, 0.09], [9.919, 10.487, 3.122], [4.093, 2.407, 5.159], [6.518, 8.664, 8.558]], "Zn": [[0.143, 9.529, 8.236], [8.938, 6.168, 8.107], [0.301, 6.991, 6.206], [3.13, 9.163, 7.404], [4.145, 3.294, 8.536], [9.784, 1.52, 6.231], [4.63, 8.234, 1.71], [3.779, 6.06, 7.19], [4.8, 10.237, 4.277], [1.481, 1.297, 8.086], [4.969, 0.639, 7.186], [2.414, 10.581, 2.652], [10.549, 5.279, 0.837], [8.878, 8.648, 5.935], [3.1, 7.69, 4.57], [6.478, 6.817, 5.9], [6.662, 10.504, 1.554], [7.634, 3.607, 10.703], [9.998, 7.362, 3.189], [3.699, 7.627, 9.626], [6.452, 0.854, 9.766], [8.911, 5.045, 5.212], [6.303, 6.072, 9.897], [1.768, 10.751, 5.605], [4.912, 5.284, 4.254], [7.31, 8.181, 3.299], [10.182, 3.351, 8.975]]}}, "structure_relaxed_by_dft": {"cubic_cell_side_angstrom": 10.728, "positions_angstrom": {"In": [[9.033, 8.21, 0.238], [7.372, 5.275, 2.335], [7.212, 2.065, 4.5], [9.835, 3.023, 2.97], [4.19, 5.145, 1.031], [1.26, 4.143, 6.434], [1.369, 5.919, 9.126], [1.615, 7.78, 1.245]], "O": [[9.953, 8.017, 7.391], [10.692, 8.828, 2.058], [2.755, 6.296, 0.031], [8.406, 4.178, 8.945], [5.059, 3.685, 6.476], [3.463, 5.636, 2.938], [5.774, 1.927, 8.316], [8.072, 3.915, 3.834], [7.582, 5.42, 6.704], [3.429, 8.929, 0.2], [5.696, 4.39, 9.169], [0.071, 6.99, 10.518], [9.254, 1.362, 4.271], [8.009, 2.47, 6.432], [2.902, 1.973, 9.42], [1.036, 3.493, 2.176], [7.843, 7.203, 9.402], [10.278, 1.294, 1.793], [6.552, 6.418, 3.89], [7.987, 1.748, 10.322], [3.344, 9.429, 5.482], [3.49, 3.203, 1.07], [0.181, 1.705, 9.879], [4.536, 6.66, 5.587], [4.727, 9.916, 8.44], [9.908, 9.714, 9.829], [5.049, 0.742, 0.492], [10.699, 4.216, 4.631], [2.156, 0.615, 0.908], [8.524, 10.084, 1.452], [2.043, 10.182, 8.668], [1.753, 6.328, 5.137], [5.604, 0.907, 5.371], [5.755, 9.274, 2.847], [2.575, 3.665, 4.874], [10.714, 5.443, 7.578], [0.643, 6.196, 2.371], [8.959, 4.242, 1.292], [0.243, 2.609, 7.311], [6.729, 1.388, 2.567], [0.146, 10.718, 6.713], [5.246, 3.378, 3.773], [2.732, 4.617, 7.941], [3.051, 1.321, 6.509], [7.006, 8.585, 6.629], [5.207, 7.108, 8.528], [8.607, 9.343, 4.176], [2.943, 8.54, 2.771], [3.818, 1.116, 3.363], [6.082, 3.937, 1.223], [0.983, 10.706, 3.886], [2.468, 7.402, 8.003], [8.383, 7.12, 1.922], [0.78, 4.181, 10.218], [6.981, 9.736, 10.074], [5.596, 6.687, 0.897], [9.45, 6.871, 4.944]], "Sn": [[6.843, 3.639, 7.593], [1.634, 2.537, 0.431], [3.389, 0.054, 10.12], [1.658, 4.928, 3.553], [5.015, 2.237, 2.002], [9.495, 0.624, 0.087], [9.888, 10.459, 3.106], [4.084, 2.401, 5.134], [6.499, 8.642, 8.531]], "Zn": [[0.179, 9.468, 8.228], [8.919, 6.158, 8.091], [0.31, 6.967, 6.194], [3.135, 9.114, 7.372], [4.116, 3.286, 8.534], [9.744, 1.503, 6.215], [4.612, 8.19, 1.714], [3.804, 6.03, 7.187], [4.789, 10.201, 4.262], [1.459, 1.289, 8.076], [4.925, 0.634, 7.163], [2.415, 10.54, 2.651], [10.503, 5.267, 0.83], [8.879, 8.648, 5.926], [3.096, 7.664, 4.553], [6.467, 6.825, 5.874], [6.625, 10.455, 1.518], [7.615, 3.591, 10.671], [9.975, 7.337, 3.188], [3.7, 7.592, 9.602], [6.421, 0.855, 9.72], [8.882, 5.031, 5.213], [6.307, 6.049, 9.873], [1.756, 0.0, 5.597], [4.904, 5.268, 4.264], [7.301, 8.167, 3.292], [10.137, 3.342, 8.935]]}}, "run_times": ["r²SCAN response to a field in our DFT code, 4 runs (99 to 101 atoms): 27 to 36 s each on one H100."]}